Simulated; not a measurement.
{"formula": "ZrNb4Ir5", "space_group": "P4/mmm", "property": "Mössbauer parameters", "of": {"nucleus": "193Ir"}, "method": {"name": "r²SCAN", "program": "dft", "known_error": "These runs use's own PAW data, which differ from the ground state's."}, "notes": ["Spin–orbit coupling is left out, which can move the gradients at and beside Ir. In our tests it moved some heavy elements' by next to nothing, and Bi's in Bi₂Se₃ by over half."], "caution": "Some of these results are doubtful; see the notes after them.", "values": {"sites": {"Ir1": {"isomer_shift_mm_per_s": 1.06, "quadrupole_splitting_mm_per_s": 0.45, "Vzz_1e21_V_per_m2": 2.91, "asymmetry": 0, "Vzz_axis": "along c"}, "Ir2": {"isomer_shift_mm_per_s": 1.21, "quadrupole_splitting_mm_per_s": 1.48, "Vzz_1e21_V_per_m2": 9.58, "asymmetry": 0, "Vzz_axis": "along c"}, "Ir3": {"isomer_shift_mm_per_s": 1.07, "quadrupole_splitting_mm_per_s": 0.67, "Vzz_1e21_V_per_m2": 4.36, "asymmetry": 0, "Vzz_axis": "along c"}}, "mean_isomer_shift_mm_per_s": 1.12}, "structure": {"cell": {"a": 2.902, "c": 19.202}, "sites": [["Zr", "1a", 0, 0, 0], ["Nb", "2g", 0, 0, 0.2014], ["Nb", "2g", 0, 0, 0.4006], ["Ir", "1d", 0.5, 0.5, 0.5], ["Ir", "2h", 0.5, 0.5, 0.1049], ["Ir", "2h", 0.5, 0.5, 0.3005]], "relaxed_in": "r²SCAN", "starting_structure": "a calculated one from the Alexandria database"}, "ground_state": {"method": "r²SCAN", "program": "dft", "energy_above_hull_meV_per_atom": 56, "magnetic_order": "none"}, "notes_on_the_results": {"notes": ["The parameters are for atoms at rest. Velocities are for the γ ray of 73 keV. The splitting has the sign of eQVzz, for the ground level's tabulated quadrupole moment Q of +751 mb (Stone, IAEA, INDC(NDS)-0833, 2021). A site's number counts its element's sites in the structure's order.", "At Ir1, a coarser mesh of k-points changes the quadrupole splitting by 0.03 mm/s.", "At Ir3, a coarser mesh of k-points changes the quadrupole splitting by 0.03 mm/s.", "By Löwdin's projections in the DFT code, Ir1's d orbitals hold 7.91 electrons, and dxy + dx²−y² − (dxz + dyz)/2 − dz² is −0.02, with z along the axis of Vzz; Ir2's d orbitals hold 7.94 electrons, and dxy + dx²−y² − (dxz + dyz)/2 − dz² is −0.01, with z along the axis of Vzz; Ir3's d orbitals hold 7.91 electrons, and dxy + dx²−y² − (dxz + dyz)/2 − dz² is −0.02, with z along the axis of Vzz. These counts move charge from anions to cations, so they compare only between sites with like neighbours, and to about 0.03 electron. A positive imbalance makes Vzz more positive, but uneven p orbitals, which aren't counted, often outweigh it.", "The isomer shift is against Ir metal, from the density at the nucleus by a straight line that is fitted to the measured shifts of 7 sites. So few sites make the known error itself unsure, and five of them are complex ions, which we calculated in salts of our own choice."]}, "run_times": {"this_property": ["r²SCAN single point with electric field gradients (10 atoms, 2,352 k-points): 2.3 min on 4 vCPUs (Intel Xeon).", "r²SCAN single point with electric field gradients on a coarser k-mesh as a check (10 atoms, 1,156 k-points): 33 s on 4 vCPUs (Intel Xeon).", "r²SCAN single point (10 atoms, 576 k-points): 29 s on 4 vCPUs (AMD EPYC).", "Together these used 13 vCPU-minutes."]}}